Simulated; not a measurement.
{"series": "Core levels of the products of the adsorption of SiH3(NiPr2) on bare silicides and aluminides", "what_changes": "the compound", "about": "These values are gathered from the members' own records, and the series may have further members that aren't given here. A pair of members is compared in the methods that have both. The methods disagree on it if two put it in opposite orders, each by more than any stated margin, and it's otherwise too close to tell if one is within that margin. Signs are counted likewise. A percentage is null where the mean size is within the margin. Agreement between methods doesn't show that they're right.", "quantities": [{"quantity": "Si 2p3/2 binding energy from the Fermi level, in eV", "methods_and_checks": ["Plane-wave PAW DFT in VASP 6.6.1, as the difference of total energies with and without a core hole, corrected on a surface for the hole's periodic images. Each functional takes the same structure, which r²SCAN+rVV10 in our DFT code relaxed, mostly from a learned potential's proposal. Each element's binding energies are tied to one measured line, so the functionals' agreement on their size shows little, and it's their changes between members that test them. The runs have a frozen core, and on our test molecules r²SCAN's 2p shifts of Al, Si, P and S were on average 6 to 7% larger than all-electron PySCF's, by up to 0.6 eV, and some metals' were off by as large a share or more. A small shift whose initial- and final-state parts nearly cancel can be off by a larger one. A member with unlike atoms of an element gives the sort that its note names. Unless the quantity names an element, that atom can be of another element from one member to the next, as the one that binds comes first. Outside metals each face has its own zero, its vacuum level, so a change of binding energy between faces includes that of their potentials, and spectra wouldn't show it as it stands. Members can differ in their site and coverage, and their own records have the known errors."], "members": [{"member": "bare CoSi₂(111), ending in a Si–Co–Si trilayer", "note": "2p3/2 of Si in C6H16NSi, bonded to 2 H and N, and to Co and Si of the surface; its sort is unchecked against measurements", "r²SCAN": 99.83, "RPBE": 99.88, "PBEsol": 99.9}, {"member": "bare RuAl(110)", "note": "2p3/2 of Si in C6H15NSi, bonded to H and N, and to 2 Ru and Al of the surface; its sort is unchecked against measurements", "r²SCAN": 99.77, "RPBE": 99.81, "PBEsol": 99.84}], "agreement": {"margin": 0.1, "all methods": {"on_each_member's_sign": {"agree": 2, "disagree": 0}, "on_each_pair's_order": {"agree": 0, "disagree": 0, "too_close_to_tell": 1}}, "RPBE against r²SCAN": {"on_each_member's_sign": {"agree": 2, "disagree": 0}, "on_each_pair's_order": {"agree": 0, "disagree": 0, "too_close_to_tell": 1}, "mean_difference": 0.045, "mean_absolute_difference_as_percent_of_the_mean_size": 0.0, "mean_absolute_difference_in_changes_between_members_as_percent_of_their_mean_size": null}, "PBEsol against r²SCAN": {"on_each_member's_sign": {"agree": 2, "disagree": 0}, "on_each_pair's_order": {"agree": 0, "disagree": 0, "too_close_to_tell": 1}, "mean_difference": 0.07, "mean_absolute_difference_as_percent_of_the_mean_size": 0.1, "mean_absolute_difference_in_changes_between_members_as_percent_of_their_mean_size": null}}}, {"quantity": "shift from free SiH3(NiPr2)'s Si bonded to 3 H and N, in eV", "methods_and_checks": ["Plane-wave PAW DFT in VASP 6.6.1, as the difference of total energies with and without a core hole, corrected on a surface for the hole's periodic images. Each functional takes the same structure, which r²SCAN+rVV10 in our DFT code relaxed, mostly from a learned potential's proposal. Each element's binding energies are tied to one measured line, so the functionals' agreement on their size shows little, and it's their changes between members that test them. The runs have a frozen core, and on our test molecules r²SCAN's 2p shifts of Al, Si, P and S were on average 6 to 7% larger than all-electron PySCF's, by up to 0.6 eV, and some metals' were off by as large a share or more. A small shift whose initial- and final-state parts nearly cancel can be off by a larger one. A member with unlike atoms of an element gives the sort that its note names. Unless the quantity names an element, that atom can be of another element from one member to the next, as the one that binds comes first. Outside metals each face has its own zero, its vacuum level, so a change of binding energy between faces includes that of their potentials, and spectra wouldn't show it as it stands. Members can differ in their site and coverage, and their own records have the known errors."], "members": [{"member": "bare CoSi₂(111), ending in a Si–Co–Si trilayer", "note": "2p3/2 of Si in C6H16NSi, bonded to 2 H and N, and to Co and Si of the surface; counted from free SiH3(NiPr2)'s Si bonded to 3 H and N; its sort is unchecked against measurements", "r²SCAN": -1.29, "RPBE": -1.41, "PBEsol": -1.28}, {"member": "bare RuAl(110)", "note": "2p3/2 of Si in C6H15NSi, bonded to H and N, and to 2 Ru and Al of the surface; counted from free SiH3(NiPr2)'s Si bonded to 3 H and N; its sort is unchecked against measurements", "r²SCAN": -1.9, "RPBE": -1.96, "PBEsol": -1.75}], "agreement": {"margin": 0.1, "all methods": {"on_each_member's_sign": {"agree": 2, "disagree": 0}, "on_each_pair's_order": {"agree": 1, "disagree": 0}}, "RPBE against r²SCAN": {"on_each_member's_sign": {"agree": 2, "disagree": 0}, "on_each_pair's_order": {"agree": 1, "disagree": 0}, "mean_difference": -0.09, "mean_absolute_difference_as_percent_of_the_mean_size": 5.6, "mean_absolute_difference_in_changes_between_members_as_percent_of_their_mean_size": 9.8}, "PBEsol against r²SCAN": {"on_each_member's_sign": {"agree": 2, "disagree": 0}, "on_each_pair's_order": {"agree": 1, "disagree": 0}, "mean_difference": 0.08, "mean_absolute_difference_as_percent_of_the_mean_size": 5.0, "mean_absolute_difference_in_changes_between_members_as_percent_of_their_mean_size": 23.0}}}, {"quantity": "N 1s binding energy from the Fermi level, in eV", "methods_and_checks": ["Plane-wave PAW DFT in VASP 6.6.1, as the difference of total energies with and without a core hole, corrected on a surface for the hole's periodic images. Each functional takes the same structure, which r²SCAN+rVV10 in our DFT code relaxed, mostly from a learned potential's proposal. Each element's binding energies are tied to one measured line, so the functionals' agreement on their size shows little, and it's their changes between members that test them. The runs have a frozen core, and on our test molecules r²SCAN's 2p shifts of Al, Si, P and S were on average 6 to 7% larger than all-electron PySCF's, by up to 0.6 eV, and some metals' were off by as large a share or more. A small shift whose initial- and final-state parts nearly cancel can be off by a larger one. A member with unlike atoms of an element gives the sort that its note names. Unless the quantity names an element, that atom can be of another element from one member to the next, as the one that binds comes first. Outside metals each face has its own zero, its vacuum level, so a change of binding energy between faces includes that of their potentials, and spectra wouldn't show it as it stands. Members can differ in their site and coverage, and their own records have the known errors."], "members": [{"member": "bare CoSi₂(111), ending in a Si–Co–Si trilayer", "note": "1s of N in C6H16NSi, bonded to 2 C and Si, and to Si of the surface; its sort is unchecked against measurements", "r²SCAN": 398.37, "RPBE": 398.42, "PBEsol": 398.57}, {"member": "bare RuAl(110)", "note": "1s of N in C6H15NSi, bonded to 2 C and Si; its sort is unchecked against measurements", "r²SCAN": 398.23, "RPBE": 398.27, "PBEsol": 398.4}], "agreement": {"margin": 0.1, "all methods": {"on_each_member's_sign": {"agree": 2, "disagree": 0}, "on_each_pair's_order": {"agree": 1, "disagree": 0}}, "RPBE against r²SCAN": {"on_each_member's_sign": {"agree": 2, "disagree": 0}, "on_each_pair's_order": {"agree": 1, "disagree": 0}, "mean_difference": 0.045, "mean_absolute_difference_as_percent_of_the_mean_size": 0.0, "mean_absolute_difference_in_changes_between_members_as_percent_of_their_mean_size": 7.1}, "PBEsol against r²SCAN": {"on_each_member's_sign": {"agree": 2, "disagree": 0}, "on_each_pair's_order": {"agree": 1, "disagree": 0}, "mean_difference": 0.185, "mean_absolute_difference_as_percent_of_the_mean_size": 0.0, "mean_absolute_difference_in_changes_between_members_as_percent_of_their_mean_size": 21.4}}}, {"quantity": "shift from free SiH3(NiPr2)'s N bonded to 2 C and Si, in eV", "methods_and_checks": ["Plane-wave PAW DFT in VASP 6.6.1, as the difference of total energies with and without a core hole, corrected on a surface for the hole's periodic images. Each functional takes the same structure, which r²SCAN+rVV10 in our DFT code relaxed, mostly from a learned potential's proposal. Each element's binding energies are tied to one measured line, so the functionals' agreement on their size shows little, and it's their changes between members that test them. The runs have a frozen core, and on our test molecules r²SCAN's 2p shifts of Al, Si, P and S were on average 6 to 7% larger than all-electron PySCF's, by up to 0.6 eV, and some metals' were off by as large a share or more. A small shift whose initial- and final-state parts nearly cancel can be off by a larger one. A member with unlike atoms of an element gives the sort that its note names. Unless the quantity names an element, that atom can be of another element from one member to the next, as the one that binds comes first. Outside metals each face has its own zero, its vacuum level, so a change of binding energy between faces includes that of their potentials, and spectra wouldn't show it as it stands. Members can differ in their site and coverage, and their own records have the known errors."], "members": [{"member": "bare CoSi₂(111), ending in a Si–Co–Si trilayer", "note": "1s of N in C6H16NSi, bonded to 2 C and Si, and to Si of the surface; counted from free SiH3(NiPr2)'s N bonded to 2 C and Si; its sort is unchecked against measurements", "r²SCAN": 0.03, "RPBE": -0.12, "PBEsol": -0.04}, {"member": "bare RuAl(110)", "note": "1s of N in C6H15NSi, bonded to 2 C and Si; counted from free SiH3(NiPr2)'s N bonded to 2 C and Si; its sort is unchecked against measurements", "r²SCAN": -0.65, "RPBE": -0.74, "PBEsol": -0.61}], "agreement": {"margin": 0.1, "all methods": {"on_each_member's_sign": {"agree": 1, "disagree": 0, "too_close_to_tell": 1}, "on_each_pair's_order": {"agree": 1, "disagree": 0}}, "RPBE against r²SCAN": {"on_each_member's_sign": {"agree": 1, "disagree": 0, "too_close_to_tell": 1}, "on_each_pair's_order": {"agree": 1, "disagree": 0}, "mean_difference": -0.12, "mean_absolute_difference_as_percent_of_the_mean_size": 35.3, "mean_absolute_difference_in_changes_between_members_as_percent_of_their_mean_size": 8.8}, "PBEsol against r²SCAN": {"on_each_member's_sign": {"agree": 1, "disagree": 0, "too_close_to_tell": 1}, "on_each_pair's_order": {"agree": 1, "disagree": 0}, "mean_difference": -0.015, "mean_absolute_difference_as_percent_of_the_mean_size": 16.2, "mean_absolute_difference_in_changes_between_members_as_percent_of_their_mean_size": 16.2}}}, {"quantity": "C 1s binding energy from the Fermi level, in eV", "methods_and_checks": ["Plane-wave PAW DFT in VASP 6.6.1, as the difference of total energies with and without a core hole, corrected on a surface for the hole's periodic images. Each functional takes the same structure, which r²SCAN+rVV10 in our DFT code relaxed, mostly from a learned potential's proposal. Each element's binding energies are tied to one measured line, so the functionals' agreement on their size shows little, and it's their changes between members that test them. The runs have a frozen core, and on our test molecules r²SCAN's 2p shifts of Al, Si, P and S were on average 6 to 7% larger than all-electron PySCF's, by up to 0.6 eV, and some metals' were off by as large a share or more. A small shift whose initial- and final-state parts nearly cancel can be off by a larger one. A member with unlike atoms of an element gives the sort that its note names. Unless the quantity names an element, that atom can be of another element from one member to the next, as the one that binds comes first. Outside metals each face has its own zero, its vacuum level, so a change of binding energy between faces includes that of their potentials, and spectra wouldn't show it as it stands. Members can differ in their site and coverage, and their own records have the known errors."], "members": [{"member": "bare CoSi₂(111), ending in a Si–Co–Si trilayer", "note": "1s of C in C6H16NSi, bonded to H, N and 2 C; its sort is unchecked against measurements", "r²SCAN": 285.39, "RPBE": 285.42, "PBEsol": 285.49}, {"member": "bare RuAl(110)", "note": "1s of C in C6H15NSi, bonded to H, N and 2 C; its sort is unchecked against measurements", "r²SCAN": 285.59, "RPBE": 285.58, "PBEsol": 285.62}], "agreement": {"margin": 0.1, "all methods": {"on_each_member's_sign": {"agree": 2, "disagree": 0}, "on_each_pair's_order": {"agree": 1, "disagree": 0}}, "RPBE against r²SCAN": {"on_each_member's_sign": {"agree": 2, "disagree": 0}, "on_each_pair's_order": {"agree": 1, "disagree": 0}, "mean_difference": 0.01, "mean_absolute_difference_as_percent_of_the_mean_size": 0.0, "mean_absolute_difference_in_changes_between_members_as_percent_of_their_mean_size": 20.0}, "PBEsol against r²SCAN": {"on_each_member's_sign": {"agree": 2, "disagree": 0}, "on_each_pair's_order": {"agree": 1, "disagree": 0}, "mean_difference": 0.065, "mean_absolute_difference_as_percent_of_the_mean_size": 0.0, "mean_absolute_difference_in_changes_between_members_as_percent_of_their_mean_size": 35.0}}}, {"quantity": "shift from free SiH3(NiPr2)'s C bonded to H, N and 2 C, in eV", "methods_and_checks": ["Plane-wave PAW DFT in VASP 6.6.1, as the difference of total energies with and without a core hole, corrected on a surface for the hole's periodic images. Each functional takes the same structure, which r²SCAN+rVV10 in our DFT code relaxed, mostly from a learned potential's proposal. Each element's binding energies are tied to one measured line, so the functionals' agreement on their size shows little, and it's their changes between members that test them. The runs have a frozen core, and on our test molecules r²SCAN's 2p shifts of Al, Si, P and S were on average 6 to 7% larger than all-electron PySCF's, by up to 0.6 eV, and some metals' were off by as large a share or more. A small shift whose initial- and final-state parts nearly cancel can be off by a larger one. A member with unlike atoms of an element gives the sort that its note names. Unless the quantity names an element, that atom can be of another element from one member to the next, as the one that binds comes first. Outside metals each face has its own zero, its vacuum level, so a change of binding energy between faces includes that of their potentials, and spectra wouldn't show it as it stands. Members can differ in their site and coverage, and their own records have the known errors."], "members": [{"member": "bare CoSi₂(111), ending in a Si–Co–Si trilayer", "note": "1s of C in C6H16NSi, bonded to H, N and 2 C; counted from free SiH3(NiPr2)'s C bonded to H, N and 2 C; its sort is unchecked against measurements", "r²SCAN": -0.68, "RPBE": -0.81, "PBEsol": -0.74}, {"member": "bare RuAl(110)", "note": "1s of C in C6H15NSi, bonded to H, N and 2 C; counted from free SiH3(NiPr2)'s C bonded to H, N and 2 C; its sort is unchecked against measurements", "r²SCAN": -1.02, "RPBE": -1.12, "PBEsol": -1.01}], "agreement": {"margin": 0.1, "all methods": {"on_each_member's_sign": {"agree": 2, "disagree": 0}, "on_each_pair's_order": {"agree": 1, "disagree": 0}}, "RPBE against r²SCAN": {"on_each_member's_sign": {"agree": 2, "disagree": 0}, "on_each_pair's_order": {"agree": 1, "disagree": 0}, "mean_difference": -0.115, "mean_absolute_difference_as_percent_of_the_mean_size": 13.5, "mean_absolute_difference_in_changes_between_members_as_percent_of_their_mean_size": 8.8}, "PBEsol against r²SCAN": {"on_each_member's_sign": {"agree": 2, "disagree": 0}, "on_each_pair's_order": {"agree": 1, "disagree": 0}, "mean_difference": -0.025, "mean_absolute_difference_as_percent_of_the_mean_size": 4.1, "mean_absolute_difference_in_changes_between_members_as_percent_of_their_mean_size": 20.6}}}, {"quantity": "shift from free SiH3(NiPr2)'s C bonded to 3 H and C, in eV", "methods_and_checks": ["Plane-wave PAW DFT in VASP 6.6.1, as the difference of total energies with and without a core hole, corrected on a surface for the hole's periodic images. Each functional takes the same structure, which r²SCAN+rVV10 in our DFT code relaxed, mostly from a learned potential's proposal. Each element's binding energies are tied to one measured line, so the functionals' agreement on their size shows little, and it's their changes between members that test them. The runs have a frozen core, and on our test molecules r²SCAN's 2p shifts of Al, Si, P and S were on average 6 to 7% larger than all-electron PySCF's, by up to 0.6 eV, and some metals' were off by as large a share or more. A small shift whose initial- and final-state parts nearly cancel can be off by a larger one. A member with unlike atoms of an element gives the sort that its note names. Unless the quantity names an element, that atom can be of another element from one member to the next, as the one that binds comes first. Outside metals each face has its own zero, its vacuum level, so a change of binding energy between faces includes that of their potentials, and spectra wouldn't show it as it stands. Members can differ in their site and coverage, and their own records have the known errors."], "members": [{"member": "bare CoSi₂(111), ending in a Si–Co–Si trilayer", "note": "1s of C in C6H16NSi, bonded to 3 H and C; counted from free SiH3(NiPr2)'s C bonded to 3 H and C; its sort is unchecked against measurements", "r²SCAN": -0.69, "RPBE": -0.81, "PBEsol": -0.75}, {"member": "bare RuAl(110)", "note": "1s of C in C6H15NSi, bonded to 3 H and C; counted from free SiH3(NiPr2)'s C bonded to 3 H and C; its own record has a doubt; its sort is unchecked against measurements. With a hole in every cell the work function is under 2 eV, so the species probably draws too many electrons.", "r²SCAN": -0.42, "RPBE": -0.49, "PBEsol": -0.4}], "agreement": {"margin": 0.1, "all methods": {"on_each_member's_sign": {"agree": 2, "disagree": 0}, "on_each_pair's_order": {"agree": 1, "disagree": 0}}, "RPBE against r²SCAN": {"on_each_member's_sign": {"agree": 2, "disagree": 0}, "on_each_pair's_order": {"agree": 1, "disagree": 0}, "mean_difference": -0.095, "mean_absolute_difference_as_percent_of_the_mean_size": 17.1, "mean_absolute_difference_in_changes_between_members_as_percent_of_their_mean_size": 18.5}, "PBEsol against r²SCAN": {"on_each_member's_sign": {"agree": 2, "disagree": 0}, "on_each_pair's_order": {"agree": 1, "disagree": 0}, "mean_difference": -0.02, "mean_absolute_difference_as_percent_of_the_mean_size": 7.2, "mean_absolute_difference_in_changes_between_members_as_percent_of_their_mean_size": 29.6}}}, {"quantity": "shift from the substrate's own line, of a surface atom that the species has changed, in eV", "methods_and_checks": ["Plane-wave PAW DFT in VASP 6.6.1, as the difference of total energies with and without a core hole, corrected on a surface for the hole's periodic images. Each functional takes the same structure, which r²SCAN+rVV10 in our DFT code relaxed, mostly from a learned potential's proposal. Each element's binding energies are tied to one measured line, so the functionals' agreement on their size shows little, and it's their changes between members that test them. The runs have a frozen core, and on our test molecules r²SCAN's 2p shifts of Al, Si, P and S were on average 6 to 7% larger than all-electron PySCF's, by up to 0.6 eV, and some metals' were off by as large a share or more. A small shift whose initial- and final-state parts nearly cancel can be off by a larger one. A member with unlike atoms of an element gives the sort that its note names. Unless the quantity names an element, that atom can be of another element from one member to the next, as the one that binds comes first. Outside metals each face has its own zero, its vacuum level, so a change of binding energy between faces includes that of their potentials, and spectra wouldn't show it as it stands. Members can differ in their site and coverage, and their own records have the known errors."], "members": [{"member": "bare CoSi₂(111), ending in a Si–Co–Si trilayer", "note": "2p3/2 of surface Si bonded to 3 Co, and to N and Si of the species; its sort is unchecked against measurements", "r²SCAN": -0.02, "RPBE": -0.03, "PBEsol": 0.0}, {"member": "bare RuAl(110)", "note": "3d5/2 of surface Ru bonded to H, 6 Al and 4 Ru, and to Si of the species; its sort is unchecked against measurements", "r²SCAN": 0.28, "RPBE": 0.26, "PBEsol": 0.24}], "agreement": {"margin": 0.1, "all methods": {"on_each_member's_sign": {"agree": 1, "disagree": 0, "too_close_to_tell": 1}, "on_each_pair's_order": {"agree": 1, "disagree": 0}}, "RPBE against r²SCAN": {"on_each_member's_sign": {"agree": 1, "disagree": 0, "too_close_to_tell": 1}, "on_each_pair's_order": {"agree": 1, "disagree": 0}, "mean_difference": -0.015, "mean_absolute_difference_as_percent_of_the_mean_size": 10.0, "mean_absolute_difference_in_changes_between_members_as_percent_of_their_mean_size": 3.3}, "PBEsol against r²SCAN": {"on_each_member's_sign": {"agree": 1, "disagree": 0, "too_close_to_tell": 1}, "on_each_pair's_order": {"agree": 1, "disagree": 0}, "mean_difference": -0.01, "mean_absolute_difference_as_percent_of_the_mean_size": 20.0, "mean_absolute_difference_in_changes_between_members_as_percent_of_their_mean_size": 20.0}}}]}